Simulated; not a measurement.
{"formula": "LaB2O4Cl", "space_group": "P-1", "property": "lattice thermal conductivity", "of": {"temperature_K": 600}, "method": {"name": "the phonons' Boltzmann equation with three-phonon, four-phonon and isotope scattering, and wave-like tunnelling between branches, on forces from r²SCAN", "program": "The DFT code, phono3py 4.13 and FourPhonon 1.3, with our own scripts for the force constants", "known_error": "In our test of r²SCAN near 300 K on 7 crystals with such strongly damped phonons, it was typically a factor of 1.4 from the measured value, and mostly too low."}, "notes": ["The conductivity is a mean over directions, for the perfect lattice as it is at 0 K, whether or not that survives to this temperature.", "The force constants were fitted to the forces in 142 randomly displaced supercells, with Born charges found by perturbation theory with r²SCAN.", "The strongest bonds set the cubic forces' share, which says little of a loosely held atom.", "The carriers' medians are weighted by the heat that each mode carries, and that of the free path needn't be the product of the other two. These medians follow whichever modes still carry the heat, so more scattering can raise them.", "The carriers' speed along a direction is only its part that way, and the figures that name no direction are of the mean.", "Branches are counted from the lowest at each wavevector.", "The phonons' mesh has 539 wavevectors, and a listed mode's share of the heat is that of all its equivalent wavevectors together. The modes nearest Γ also stand for the longer waves that the mesh misses, so their shares, and those of the lowest frequencies, depend on the mesh. The four-phonon rates are sampled at random, so the lifetime and share of a mode that is scattered mostly that way can be far off.", "Tunnelling between branches is in the conductivity, and is left out of the shares of the heat and of the medians.", "Wavevectors q are in the reciprocal axes of the conventional cell.", "The remaining notes are on the crystal's structure and ground state.", "The gap in r²SCAN is typically 20 to 30% too narrow, by our tests."], "caution": "Some of these results are doubtful; see the notes after them.", "values": {"conductivity_W_per_m_K": 2.6, "conductivity_by_axis_W_per_m_K": {"a": 5.3, "b": 1.8, "c": 1.0}, "principal_conductivities_W_per_m_K": [1.0, 1.5, 5.3], "isotopically_pure_conductivity_W_per_m_K": 2.7, "conductivity_in_100_nm_grains_W_per_m_K": 2.5, "conductivity_by_axis_within_one_100_nm_grain_W_per_m_K": {"a": 5.2, "b": 1.6, "c": 0.92}, "frequency_below_which_heat_is_carried_in_100_nm_grains_cm-1": {"50%": 447, "90%": 969}, "percent_of_heat_by_the_lowest_three_branches_in_100_nm_grains": 28, "lattice_thermal_diffusivity_mm2_per_s": 1.0, "isochoric_heat_capacity_MJ_per_m3_K": 2.56, "heat_carriers": {"median_free_path_nm": 2.2, "median_speed_km_per_s": 3.8, "median_lifetime_ps": 0.58, "percent_of_heat_capacity_that_carries_half_the_heat": 6.5}, "heat_carriers_along_the_best_direction": {"median_speed_km_per_s": 4.5, "median_lifetime_ps": 0.43, "percent_of_heat_capacity_that_carries_half_the_heat": 6.4}, "heat_carriers_along_the_worst_direction": {"median_speed_km_per_s": 2.2, "median_lifetime_ps": 2.6, "percent_of_heat_capacity_that_carries_half_the_heat": 0.34}, "frequency_below_which_heat_is_carried_cm-1": {"50%": 421, "90%": 940}, "percent_of_heat_by_frequency_cm-1": {"0 to 200": 41, "200 to 400": 6, "400 to 600": 18, "600 to 800": 17, "800 to 1000": 11, "1000 to 1200": 5, "over 1200": 3}, "percent_of_heat_by_branch": {"1": 12, "2": 11, "3": 10, "4": 3, "5": 2, "6": 1, "7 to 48": 63}, "modes_that_carry_the_most_heat": [{"branch": 3, "at": "q = (0, 0, 1/7)", "equivalent_wavevectors": 2, "frequency_cm-1": 30, "speed_km_per_s": 4.9, "lifetime_ps": 12, "percent_of_heat": 1.4}, {"branch": 3, "at": "q = (0, 1/7, 0)", "equivalent_wavevectors": 2, "frequency_cm-1": 50, "speed_km_per_s": 6.1, "lifetime_ps": 5.3, "percent_of_heat": 1.3}, {"branch": 1, "at": "q = (0, 0, 1/7)", "equivalent_wavevectors": 2, "frequency_cm-1": 12, "speed_km_per_s": 2.8, "lifetime_ps": 32, "percent_of_heat": 1.2}, {"branch": 3, "at": "q = (0, 1/7, 1/7)", "equivalent_wavevectors": 2, "frequency_cm-1": 48, "speed_km_per_s": 5.5, "lifetime_ps": 4.9, "percent_of_heat": 0.9}, {"branch": 2, "at": "q = (1/11, 1/7, 0)", "equivalent_wavevectors": 2, "frequency_cm-1": 36, "speed_km_per_s": 3.8, "lifetime_ps": 7.7, "percent_of_heat": 0.7}, {"branch": 3, "at": "q = (0, 1/7, −1/7)", "equivalent_wavevectors": 2, "frequency_cm-1": 57, "speed_km_per_s": 5.9, "lifetime_ps": 4.1, "percent_of_heat": 0.7}, {"branch": 2, "at": "q = (0, 0, 1/7)", "equivalent_wavevectors": 2, "frequency_cm-1": 12, "speed_km_per_s": 2.4, "lifetime_ps": 24, "percent_of_heat": 0.7}, {"branch": 3, "at": "q = (1/11, 0, 0)", "equivalent_wavevectors": 2, "frequency_cm-1": 51, "speed_km_per_s": 5.5, "lifetime_ps": 3.2, "percent_of_heat": 0.7}], "heat_capacity_weighted_anharmonic_linewidth_percent_of_frequency": 5.4, "that_linewidth_without_four_phonon_scattering_percent": 3.5, "cubic_forces_at_classical_thermal_displacements_percent_of_harmonic": 19, "four_phonon_percent_of_heat_carrying_phonons_scattering": 20, "tunnelling_percent_of_conductivity": 17}, "structure": {"cell": {"a": 4.238, "b": 6.629, "c": 8.203, "alpha": 82.04, "beta": 89.29, "gamma": 72.12}, "sites": [["La", "2i", 0.2137, 0.0321, 0.2219], ["B", "2i", 0.1662, 0.3502, 0.8539], ["B", "2i", 0.4368, 0.4378, 0.1919], ["O", "2i", 0.0992, 0.4649, 0.1756], ["O", "2i", 0.1617, 0.1547, 0.9201], ["O", "2i", 0.366, 0.7626, 0.7926], ["O", "2i", 0.4773, 0.3752, 0.8199], ["Cl", "2i", 0.1479, 0.2028, 0.543]], "relaxed_in": "r²SCAN", "starting_structure": "a measured one from the Crystallography Open Database"}, "ground_state": {"method": "r²SCAN", "program": "dft", "energy_above_hull_meV_per_atom": 0, "magnetic_order": "none"}, "notes_on_the_results": {"notes": ["The direction of the lowest principal value lies 12° from c.", "The conductivity would be 27% higher without four-phonon scattering, and 2% lower in the relaxation-time approximation.", "Our own correction for the longest sound waves, which phono3py's mesh samples poorly, gives 5% of the conductivity.", "The grains' walls are taken to scatter every phonon. The conductivity in grains includes 0.44 W/(m K) of tunnelling, which was calculated again with the walls' scattering added to the modes' widths. The values by axis within one grain include tunnelling.", "Tunnelling isn't calculated again for the mean values without four-phonon scattering and with one isotope of each element, but is held at 0.44 W/(m K).", "By the fitted force constants, the lowest optical mode at Γ is 68 cm⁻¹, with 74% of its kinetic energy on La and 18% on O; and the lowest mode of the waves that double the cell, at q = (0, 0, 1/2), is 33 cm⁻¹, with 62% of its kinetic energy on La and 28% on O. Under 40 cm⁻¹ the fit can be off by tens of cm⁻¹, and can hide a weak instability. A mode can be low because its atoms are heavy, so these shares needn't show which atom is held most loosely.", "At 600 K its phonons are strongly damped. Heat then also shifts their frequencies, which is left out, and can change the value by a third or more.", "A separate calculation of its harmonic spectrum, by frozen waves, found no imaginary mode at its own wavevectors."]}, "run_times": {"this_property": ["Drawing of randomly displaced supercells: 3 s on 4 vCPUs (Intel Xeon).", "r²SCAN single point, 66 runs: from 10 s (48 atoms, 4 k-points) to 20 s (64 atoms, 4 k-points) on 4 vCPUs (AMD EPYC), summing to 18 min.", "r²SCAN single point, 80 runs: from 7 s (80 atoms, 4 k-points) to 17 s (80 atoms, 2×2×2 k-mesh) on 16 vCPUs (AMD EPYC), summing to 14 min.", "r²SCAN DFPT permittivity and Born charges with their ground state (16 atoms, 48 k-points, further k-points of its own for the field's response): 9 s on 16 vCPUs (AMD EPYC).", "phono3py and FourPhonon, phonon Boltzmann transport with three-phonon scattering and randomly sampled four-phonon processes, after a fit of force constants to given forces (16 atoms, 539 three-phonon q-points): 15 min on 16 vCPUs (AMD EPYC).", "Together these used 8.8 vCPU-hours."]}}